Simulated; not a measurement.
{"material": "amorphous Si₈₁Zr₁₂B₇ oxynitride with 6% N", "family": "silicate glasses and oxynitrides", "design": {"base": "Si", "second": "Zr", "second_percent": 12, "third": "B", "third_percent": 7, "fourth": null, "fourth_percent": 0, "nitrogen": 6}, "nominal_atomic_percent": {"B": 2.41, "N": 3.94, "O": 61.67, "Si": 27.86, "Zr": 4.13}, "method": "One cell of this glass, which learned potentials quenched from the melt and DFT then relaxed. One cell's values scatter about the glass's. Springs kept the hot anions from pairing. So fast a quench leaves more disorder than a real glass has, and the composition may really crystallise or unmix. VASP then calculated the cells in r²SCAN+rVV10 at one k-point, without spin. A cell counts as relaxed if no force is over 0.15 eV/Å. A learned potential proposes how the ions follow a strain or a field, and directions in which it slides are pinned. That can leave one cell's modulus a fifth too high. The moduli are Voigt's averages, an upper bound. Neighbours are counted within 1.32 times the cation's usual distance to its three nearest anions, and their means are over the cations. The mean bond length averages each kind of bond's median. The formation energy is from the elements' crystals and molecules, whose runs had their own cutoff and k-meshes, with no correction. The electrons' responses are plain r²SCAN's. The spectrum is of independent electrons on a finer mesh, with the empty bands raised by HSE06's shift. Tauc's line is fitted where α is 30,000 to 200,000 per cm, and no gap is given where it ends well below the cells' lowest transitions. The index is at 633 nm, from ε∞ in a finite field, with that spectrum's dispersion.", "check_against_measurements": {"summary": "Against measurements on dense films and bulk glasses of oxides and oxynitrides, this method's mean error, and its root-mean-square error in a change, were: density 1% low and 5% (45 cases); Young's modulus 18% low and 21% (29 cases); index 1% high and 3% (34 cases); dielectric constant κ 3% low and 37% (76 cases); Tauc gap 13% low and 23% (31 cases, and 1 with no value). Over amorphous materials of all sorts, they were 1% high and 2% for 50 bond lengths, and 1% high and 13% for 53 coordination numbers. No formation energy or thermal conductivity was compared.", "properties": {"density": {"bar": "met", "least_change_taken_as_resolved": "12%"}, "Young's modulus": {"bar": "missed, with an error in a change of 21% (23% among films), against a bar of 11% and 64% for predicting no change", "least_change_taken_as_resolved": "26%"}, "refractive index": {"bar": "missed, with an error in a change of 4.1% among films, against a bar of 3.5% and 19% for predicting no change", "least_change_taken_as_resolved": "7%"}, "dielectric constant κ": {"bar": "missed, with an error in a change of 37% (45% among films), against a bar of 15% and 90% for predicting no change", "least_change_taken_as_resolved": "57%"}, "Tauc gap": {"bar": "missed, with an error in a change of 23%, against a bar of 9% and 39% for predicting no change", "least_change_taken_as_resolved": "26%"}, "mean bond length": {"bar": "missed, with an error in a change of 2.7% among films, against a bar of 2% and 22% for predicting no change", "least_change_taken_as_resolved": "4%"}, "mean coordination number": {"bar": "missed, with an error in a change of 13% (15% among films), against a bar of 10% and 69% for predicting no change", "least_change_taken_as_resolved": "17%"}}}, "atoms_in_the_cell": {"B": 2, "N": 4, "O": 61, "Si": 27, "Zr": 5}, "density_g_per_cm3": 2.506, "mean_coordination": 3.971, "mean_bond_length_angstrom": 1.673, "formation_energy_ev_per_atom": -2.861, "failures": ["It gave no elastic constants. They came out unstable, which this method's noise can cause."], "structure_from_the_learned_potential": {"cubic_cell_side_angstrom": 11.506, "positions_angstrom": {"B": [[4.76, 0.373, 7.103], [0.24, 0.564, 6.952]], "N": [[3.747, 4.509, 4.251], [11.353, 3.407, 10.322], [8.171, 4.437, 1.738], [7.851, 10.678, 3.383]], "O": [[4.99, 8.555, 8.997], [3.764, 2.021, 3.111], [8.581, 8.036, 9.229], [4.405, 9.686, 0.138], [7.993, 5.644, 7.877], [10.076, 9.264, 4.246], [7.888, 0.854, 7.827], [3.448, 0.628, 7.38], [1.24, 1.082, 3.268], [5.401, 6.124, 2.116], [4.226, 6.238, 11.209], [2.83, 10.196, 9.126], [10.426, 0.897, 7.105], [2.949, 9.052, 2.239], [7.216, 8.001, 6.991], [5.316, 10.309, 2.457], [9.88, 7.199, 7.148], [0.918, 0.079, 8.027], [8.543, 3.24, 4.106], [2.591, 7.616, 9.714], [9.618, 4.536, 6.014], [8.768, 10.718, 5.944], [5.7, 9.646, 4.9], [7.207, 5.568, 3.93], [10.468, 10.086, 1.842], [5.139, 6.871, 4.757], [7.128, 2.242, 0.306], [11.143, 2.749, 4.648], [11.179, 5.854, 9.099], [10.271, 0.362, 4.092], [2.04, 7.067, 0.814], [1.838, 5.239, 10.496], [2.009, 2.36, 1.125], [10.473, 4.974, 3.516], [0.013, 0.282, 0.043], [9.51, 3.48, 8.319], [8.685, 4.066, 10.683], [7.346, 3.319, 6.856], [5.296, 10.657, 7.373], [11.03, 5.682, 0.245], [3.104, 0.046, 1.605], [0.489, 8.133, 2.696], [6.211, 4.701, 11.478], [10.021, 9.667, 10.882], [7.07, 10.657, 10.598], [6.741, 8.156, 3.108], [3.578, 5.892, 6.708], [11.208, 8.491, 8.91], [2.548, 7.046, 4.918], [1.006, 9.397, 0.417], [9.353, 1.571, 10.127], [3.24, 8.42, 7.204], [6.071, 3.248, 3.188], [1.004, 6.986, 7.143], [5.538, 1.403, 6.607], [9.389, 10.404, 8.475], [9.515, 7.581, 2.202], [0.849, 0.696, 5.754], [6.543, 7.378, 0.084], [2.427, 1.218, 9.766], [6.245, 2.145, 9.072]], "Si": [[3.802, 5.926, 5.035], [3.957, 10.173, 1.634], [8.616, 4.273, 7.253], [2.447, 0.163, 8.56], [9.172, 10.662, 4.343], [6.722, 1.997, 7.536], [9.742, 3.118, 9.867], [9.134, 11.457, 7.296], [2.458, 7.092, 6.543], [4.528, 3.326, 3.565], [9.983, 3.861, 4.582], [7.483, 4.098, 3.245], [11.21, 7.099, 8.075], [8.375, 7.216, 7.783], [2.684, 6.539, 10.95], [1.616, 8.422, 1.576], [6.507, 9.775, 3.452], [6.153, 6.72, 3.449], [11.133, 10.269, 0.396], [5.628, 6.105, 0.495], [9.799, 9.158, 9.388], [0.215, 5.066, 10.426], [10.471, 8.752, 2.78], [7.53, 3.813, 0.306], [0.082, 1.212, 4.4], [3.37, 8.726, 8.86], [2.498, 1.373, 2.304]], "Zr": [[5.99, 9.055, 10.709], [5.494, 8.856, 6.59], [9.848, 5.704, 1.815], [1.044, 1.836, 11.007], [7.447, 1.061, 10.264]]}}, "structure_relaxed_by_dft": {"cubic_cell_side_angstrom": 11.455, "positions_angstrom": {"B": [[4.698, 0.43, 7.024], [0.214, 0.688, 7.047]], "N": [[3.808, 4.415, 4.331], [11.326, 3.368, 10.242], [8.15, 4.405, 1.753], [7.811, 10.658, 3.38]], "O": [[4.941, 8.551, 8.894], [3.77, 1.953, 3.129], [8.491, 8.012, 9.163], [4.263, 9.584, 0.026], [7.929, 5.639, 7.792], [10.018, 9.188, 4.257], [7.788, 0.862, 7.773], [3.415, 0.744, 7.383], [1.287, 0.944, 3.339], [5.388, 6.108, 2.139], [4.239, 6.282, 11.14], [2.726, 10.18, 9.001], [10.329, 0.953, 7.123], [2.942, 8.971, 2.24], [7.151, 8.007, 6.899], [5.38, 10.122, 2.25], [9.807, 7.201, 7.076], [0.894, 0.446, 8.208], [8.586, 3.181, 4.096], [2.555, 7.604, 9.636], [9.637, 4.531, 5.975], [8.733, 10.645, 5.952], [5.574, 9.648, 4.774], [7.185, 5.487, 3.972], [10.444, 10.035, 1.869], [5.135, 6.833, 4.79], [7.059, 2.251, 0.294], [11.176, 2.711, 4.649], [11.119, 5.822, 9.019], [10.246, 0.331, 4.126], [2.03, 6.993, 0.796], [1.87, 5.205, 10.386], [1.937, 2.313, 1.205], [10.498, 4.926, 3.465], [0.015, 0.25, 0.014], [9.434, 3.478, 8.278], [8.674, 4.062, 10.658], [7.328, 3.324, 6.742], [5.189, 10.639, 7.249], [11.022, 5.66, 0.207], [3.123, 0.008, 1.593], [0.478, 8.043, 2.695], [6.195, 4.717, 11.428], [9.942, 9.574, 10.874], [6.961, 10.622, 10.468], [6.796, 8.081, 3.182], [3.549, 5.88, 6.73], [11.123, 8.468, 8.858], [2.546, 6.949, 4.865], [0.998, 9.317, 0.418], [9.271, 1.558, 10.067], [3.179, 8.417, 7.112], [6.099, 3.158, 3.22], [0.966, 6.977, 7.068], [5.49, 1.445, 6.506], [9.321, 10.403, 8.492], [9.454, 7.531, 2.183], [0.842, 0.666, 5.846], [6.552, 7.385, 0.126], [2.62, 1.209, 9.9], [6.182, 2.218, 8.985]], "Si": [[3.815, 5.852, 5.066], [3.94, 10.06, 1.557], [8.586, 4.275, 7.182], [2.469, 0.275, 8.601], [9.119, 10.597, 4.346], [6.662, 2.039, 7.452], [9.7, 3.095, 9.816], [9.061, 11.428, 7.287], [2.424, 7.063, 6.485], [4.56, 3.229, 3.618], [10.018, 3.828, 4.557], [7.493, 4.032, 3.265], [11.131, 7.081, 8.011], [8.299, 7.214, 7.701], [2.684, 6.522, 10.864], [1.608, 8.336, 1.575], [6.501, 9.713, 3.389], [6.158, 6.661, 3.484], [11.078, 10.193, 0.404], [5.62, 6.117, 0.515], [9.715, 9.123, 9.361], [0.242, 5.028, 10.332], [10.416, 8.687, 2.789], [7.498, 3.81, 0.312], [0.119, 1.148, 4.451], [3.32, 8.723, 8.774], [2.499, 1.3, 2.337]], "Zr": [[5.93, 9.002, 10.626], [5.415, 8.835, 6.466], [9.838, 5.667, 1.777], [1.073, 1.803, 10.973], [7.351, 1.085, 10.187]]}}, "run_times": ["melt and quench on the learned potential PET-MAD-S 1.6 (with VASP's single points, to correct its pressure), 6 runs (96 to 99 atoms): 7,185 to 7,681 s each on 4 vCPUs (AMD EPYC).", "r²SCAN+rVV10 relaxation in VASP, 6 runs (96 to 99 atoms): 274 to 781 s each on 16 vCPUs (AMD EPYC).", "r²SCAN response to a field in VASP, 4 runs (96 to 99 atoms): 1,645 to 2,096 s each on 16 vCPUs (AMD EPYC).", "r²SCAN+rVV10 force constants in VASP, 4 runs (96 to 99 atoms): 411 to 1,701 s each on 16 vCPUs (AMD EPYC, Intel Xeon).", "r²SCAN+rVV10 elastic constants in VASP, 5 runs (96 to 99 atoms): 1,044 to 2,715 s each on 16 vCPUs (AMD EPYC).", "HSE06 levels in VASP, 4 runs (96 to 99 atoms): 157 to 325 s each on 16 vCPUs (AMD EPYC).", "r²SCAN optical spectrum in VASP, 4 runs (96 to 99 atoms): 441 to 871 s each on 16 vCPUs (AMD EPYC, Intel Xeon).", "r²SCAN response to a field in VASP (again, by damped steps, as the Born charges had missed their sum rule) (99 atoms): 2,972 s on 16 vCPUs (AMD EPYC).", "r²SCAN+rVV10 elastic constants in VASP, with no result: 1,237 s on 16 vCPUs (AMD EPYC)."]}